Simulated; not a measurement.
{"formula": "Hf5TaFe6", "space_group": "Cmmm", "property": "magnetic ground state among collinear orders", "method": {"name": "r²SCAN", "program": "dft", "known_error": "On metals of V to Ni other than oxides and halides in our tests, it told rightly whether a magnet has a net moment or is an antiferromagnet in 82 of 96, made strong magnets' net moments 14% too large on average, and gave moments to 13 of 22 that have no magnetic order. Its competing phases and elements may have used any of our builds. Put on one zero, their energies agreed within 0.13 meV per atom in nine of ten, but about one magnetic run in fifty ended in another state."}, "notes": ["The moments are spins alone, and a site's is that within a sphere whose radius is about 0.4 of its atom's shortest bond.", "A label such as Fe1 counts that element's sites, in the structure's order.", "The values with spin–orbit coupling rest on a further run, with no atom moved and the spins started along c. All the others leave it out.", "r²SCAN puts the magnetic metals Cr, Fe and Co too low in energy beside many of their compounds, so one that has been made can seem unstable, most of all where that element is among its competing phases.", "Plain r²SCAN's moments in the antiferromagnetic metals that we tested were about right where the measured ones are large, but 1 to 2 μB too high where those are about 2 μB or less. Plain r²SCAN also gives moments, small or large, to many metals that have no magnetic order."], "caution": "Some of these results are doubtful; see the notes after them.", "structure": {"cell": {"a": 4.439, "b": 13.315, "c": 6.185}, "sites": [["Hf", "2a", 0, 0, 0], ["Hf", "4i", 0, 0.3331, 0], ["Hf", "4j", 0, 0.3338, 0.5], ["Ta", "2d", 0, 0, 0.5], ["Fe", "4l", 0, 0.5, 0.2575], ["Fe", "8n", 0, 0.1631, 0.2537]], "relaxed_in": "r²SCAN", "starting_structure": "a calculated one from the Alexandria database"}, "values": {"magnetic_order": "antiferromagnetic", "kind_of_order_is_decided_in_this_method": true, "net_moment_μB_per_formula_unit": 0.0, "site_moments_μB": {"Fe1": [1.2, -1.2], "Fe2": [1.15, -1.15]}, "with_spin_orbit": {"sizes_of_spin_moments_μB": {"Fe": 1.18}}, "without_it_on_the_same_k_points": {"sizes_of_spin_moments_μB": {"Fe": 1.17}}, "list_of_orders": [{"order": "the ground state's order (spins opposed in all of the Fe1–Fe1 pairs at 3.02 Å, none of the Fe1–Fe2 pairs at 3.09 Å, all of the Fe2–Fe2 pairs at 3.16 Å and none at 3.18 Å)", "energy_meV_per_magnetic_atom": -33}, {"order": "spins opposed in none of the Fe1–Fe1 pairs at 3.02 Å, half of the Fe1–Fe2 pairs at 3.09 Å, none of the Fe2–Fe2 pairs at 3.16 Å and half at 3.18 Å", "energy_meV_per_magnetic_atom": -31}, {"order": "spins opposed in all of the Fe2–Ta pairs at 2.65 Å, none of the Fe1–Fe1 pairs at 3.02 Å, none of the Fe1–Fe2 pairs at 3.09 Å, all of the Fe2–Fe2 pairs at 3.16 Å and none at 3.18 Å (0.3 μB on Ta)", "energy_meV_per_magnetic_atom": -8.4}, {"order": "parallel spins (0.4 μB on Ta and 0.9 μB on Fe)", "energy_meV_per_magnetic_atom": 0}]}, "ground_state": {"method": "r²SCAN", "program": "dft", "energy_above_hull_meV_per_atom": 73}, "notes_on_the_results": {"notes": ["By their coarse meshes of k-points, the list's energies can be several meV off.", "Spins are opposed in all of the Fe1–Fe1 pairs at 3.00 Å and in all of the Fe2–Fe2 pairs at 3.05 Å. The spins form alternating (001) layers, 3.2 Å apart.", "This is the lowest state found from 44 collinear starts. The list's distances and energies, per Fe, are from rougher runs with fewer k-points, on the structure relaxed from parallel spins. With the two compared states relaxed and with the full k-points, this state lies 39 meV per Fe below parallel spins. The list leaves out further states, from +2.8 up."]}}